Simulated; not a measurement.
{"formula": "MgF2", "space_group": "P4_2/mnm", "property": "a first look at the phonon spectrum and its stability", "method": {"name": "harmonic phonons in a learned potential, starting from the crystal as relaxed in r²SCAN", "program": "the learned potential PET-MAD", "settings": {"potential": "PET-MAD"}, "run_in": "PET-MAD", "by_quantity": ["standard entropy: PET-MAD, harmonic, on a structure that the potential relaxed and DFT didn't, at 298 K", "heat capacity: PET-MAD, harmonic, at constant volume, on a structure that the potential relaxed and DFT didn't, at 298 K", "highest phonon at Γ without LO–TO splitting: PET-MAD, harmonic, on a structure that the potential relaxed and DFT didn't"], "in_general": "The potential, and not DFT, relaxes the crystal. Force constants come from moving each atom in a supercell. A potential has no electric fields or spins, so the LO–TO splitting is missing. In PET-MAD, 14 of 217 non-magnetic crystals known at room temperature have imaginary modes, and nine in ten of the stable ones' entropies lie within 8% of measured ones (CRC Handbook; Robie and Hemingway, 1995). The potential gives the forces, and no DFT is run. Our own scripts relax the crystal, and find the force constants and frequencies at the calculated wavevectors. phonopy interpolates, and the scripts sum over its modes."}, "notes": ["Harmonic phonons in the learned potential PET-MAD, which learned r²SCAN, from moving each atom in a supercell at least 13 Å across. The potential itself relaxed the crystal, to 10.80 Å³ per atom, and every value here is for that structure, which DFT didn't relax. The potential has no electric fields, so a polar insulator's LO–TO splitting is missing, and the top of its spectrum may be too low.", "Dispersion: every mode's frequency in cm⁻¹ along three lines from Γ, in the reciprocal axes of the conventional cell, up to the wave that doubles the primitive cell. A point with * is interpolated."], "structure": {"cell": {"a": 4.622, "c": 3.047}, "sites": [["Mg", "2a", 0, 0, 0], ["F", "4f", 0.3029, 0.3029, 0]], "relaxed_in": "r²SCAN", "starting_structure": "a measured one from the Crystallography Open Database"}, "values": {"has_no_imaginary_phonon_by_a_learned_potential": true, "lowest_optical_phonon_at_Γ_(negative_if_imaginary)_by_a_learned_potential_in_cm⁻¹": 93, "highest_phonon_at_Γ_without_the_LO_shift_by_a_learned_potential_in_cm⁻¹": 525, "lowest_phonon_among_the_waves_that_double_the_cell_(negative_if_imaginary)_by_a_learned_potential_in_cm⁻¹": 124, "most_imaginary_phonon_(negative_or_0_if_there_is_none)_by_a_learned_potential_in_cm⁻¹": 0, "top_of_the_phonon_spectrum_by_a_learned_potential_in_cm⁻¹": 614, "mean_phonon_frequency_by_a_learned_potential_in_cm⁻¹": 331, "ratio_of_the_lowest_phonon_gap's_upper_edge_to_its_lower_(1_if_there_is_no_gap)_by_a_learned_potential": 1, "zero-point_energy_by_a_learned_potential_in_meV_per_atom": 61.6, "vibrational_entropy_at_298_K_by_a_learned_potential_in_J/(K·mol_of_atoms)": 18.3, "harmonic_heat_capacity_at_298_K_by_a_learned_potential_in_J/(K·mol_of_atoms)": 19.9}, "notes_on_the_results": {"notes": ["Stability: no mode is imaginary at the wavevectors that were calculated, and the interpolation finds none between them, though it can miss a weak instability to a uniform strain.", "At Γ the optical modes are at 93, 206, 251 (×2), 302, 302 (×2), 415, 418, 425 (×2), 437, 472 (×2) and 525 cm⁻¹. The whole spectrum's top is 614 cm⁻¹.", "On the zone's boundary, where a wave doubles the cell, the lowest mode at each point is 124 cm⁻¹ at A, 132 cm⁻¹ at M, 143 cm⁻¹ at X, 168 cm⁻¹ at R and 207 cm⁻¹ at Z. The softest has 77% of its kinetic energy on F and 23% on Mg. F moves furthest.", "The spectrum has no gap wider than 6 cm⁻¹.", "The mean frequency is 331 cm⁻¹. By element it is 355 for Mg and 319 for F. At 298 K the root-mean-square displacement along one axis, averaged over all directions, is 0.073 Å for Mg and 0.088 Å for F.", "The zero-point energy is 61.6 meV per atom, and the vibrational free energy, with it, is 38 meV per atom at 298 K, −45 at 600 K and −212 at 1000 K. At 298 K the entropy is 18.3 and the heat capacity at constant volume 19.9 J/(K·mol of atoms), which is 80% of 3R. These leave out anharmonicity, thermal expansion and any part of the electrons or spins.", "Along (ζ, 0, 0), ζ = 0: 0 (×3), 93, 206, 251 (×2), 302, 302 (×2), 415, 418, 425 (×2), 437, 472 (×2), 525; ζ = 1/8*: 32, 51, 59, 99, 203, 255, 265, 297, 302, 303, 401, 414, 418, 433, 437, 473, 492, 534; ζ = 1/4*: 68, 97, 114, 120, 192, 261, 283, 286, 302, 304, 380, 399, 412, 436, 438, 476, 538, 556; ζ = 3/8*: 106, 131, 133, 172, 177, 262, 267, 284, 303, 305, 363, 378, 416, 432, 448, 472, 578, 579; ζ = 1/2: 143 (×2), 144 (×2), 228 (×2), 273 (×2), 304 (×2), 363 (×2), 424 (×2), 461 (×2), 590 (×2).", "Along (ζ, ζ, 0), ζ = 0: as above; ζ = 1/8*: 34, 45, 101, 104, 200, 246, 280, 294, 302, 303, 385, 412, 430, 431, 437, 471, 512, 540; ζ = 1/4*: 74, 94, 135, 177, 183, 233, 265, 274, 303, 305, 362, 412, 434, 443, 446, 475, 538, 584; ζ = 3/8*: 113, 136, 163, 175, 179, 216, 223, 249, 303, 304, 399, 418, 427, 455, 463, 489, 523, 576; ζ = 1/2: 132 (×2), 154 (×2), 205 (×2), 226 (×2), 303 (×2), 423 (×2), 458 (×2), 497 (×2), 507 (×2).", "Along (0, 0, ζ), ζ = 0: as above; ζ = 1/8*: 78 (×2), 111, 127, 241, 244 (×2), 296, 316 (×2), 414 (×2), 419, 434, 468 (×2), 511, 521; ζ = 1/4: 119 (×2), 141, 210, 225 (×2), 279, 318, 334 (×2), 389 (×2), 424, 432, 456 (×2), 510, 609; ζ = 3/8*: 165 (×2), 177, 209 (×2), 254, 280, 308 (×2), 378, 390 (×2), 427, 432, 445 (×2), 507, 590; ζ = 1/2: 207 (×2), 219 (×2), 231 (×2), 257 (×2), 359 (×2), 397 (×2), 433 (×2), 444 (×2), 529 (×2)."]}, "run_times": {"this_calculation": ["The learned potential PET-MAD, relaxation, and finite-displacement phonons in a supercell (192 atoms, 36 displacements): 44 s on 4 vCPUs (AMD EPYC).", "phonopy, phonon spectrum and thermal properties from given force constants (6 atoms): 2 s on 4 vCPUs (AMD EPYC).", "phonopy, phonon dispersion from given force constants (6 atoms): 1 s on 4 vCPUs (AMD EPYC).", "Together these used 3.1 vCPU-minutes."]}}